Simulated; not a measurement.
{"formula": "WS2", "space_group": "P6_3/mmc", "property": "point defect", "of": {"defect": "P on S's site"}, "method": {"name": "HSE06 supercell at one k-point, with the atoms relaxed from where r²SCAN+rVV10 left them after a search in PBEsol, and corrected for its size, with r²SCAN+rVV10's changes of energy in a larger supercell of 114 atoms", "program": "VASP 6.6.1, with our DFT code for the band gap and the permittivities, and pydefect 0.10.1 for the correction", "known_error": "Only two deep acceptors' levels were checked, which were 0.06 and 0.13 eV deeper than measured; those tests had no larger supercell and no relaxation in the hybrid."}, "notes": ["Charges from +1 to −1 were calculated, in a supercell of 54 atoms whose images lie 9.5 Å apart. There, at one mean-value k-point, away from Γ, VASP relaxed eight defect structures with PBEsol, and then, with r²SCAN+rVV10, the best at each charge that the defect held. A relaxation stops, often at its first step in the second functional, once it is predicted to gain under 4 meV more in the first or 8 meV in the second, and that gain is counted. One that runs out of steps may have up to 50 meV left. The size correction (after Kumagai and Oba) uses a static permittivity of 5.4 to 13.3 by axis.", "Only the nearest neighbours are listed, so longer bonds may be left out.", "The remaining notes are on the crystal's structure and ground state.", "The gap in r²SCAN+rVV10 is typically 20 to 30% too narrow, by our tests."], "caution": "Some of these results are doubtful; see the notes after them.", "values": {"host_band_gap_eV": 1.59, "stable_charges": [0, -1], "transition_levels": [{"charges": "0/-1", "above_valence_band_eV": null, "below_conduction_band_eV": null}]}, "structure": {"cell": {"a": 3.17, "c": 12.492}, "sites": [["W", "2c", "1/3", "2/3", 0.25], ["S", "4f", "1/3", "2/3", 0.6249]], "relaxed_in": "r²SCAN+rVV10", "starting_structure": "a measured one from the Crystallography Open Database"}, "ground_state": {"method": "r²SCAN+rVV10", "program": "our DFT code", "energy_above_hull_meV_per_atom": 0, "magnetic_order": "none"}, "notes_on_the_results": {"notes": ["VASP then relaxed the perfect cell and three of the defect's structures in HSE06, on the same lattice but without dispersion forces. The perfect cell's atoms moved by up to 0.02 Å, which gained 0.13 eV, and the defect's structures were given the same moves beforehand. The valence-band top is the perfect cell's highest level, moved by r²SCAN's step from its k-point to the true top. The gap of 1.59 eV is HSE06's by our DFT code on r²SCAN's structure, plus the 0.01 eV by which relaxing widened it at the cell's k-point. These values leave out spin–orbit coupling, which narrows the ground state's gap by 0.05 eV.", "A carrier is widely spread in the hybrid. In so small a cell its exchange with itself and the size correction then make its level too deep, so that isn't settled. In our tests such acceptors came out 0.15 to 0.35 eV deeper than measured.", "With r²SCAN+rVV10, VASP also relaxed the states that are stable or nearly so in a larger supercell, of 114 atoms whose images lie 13.8 Å apart, and corrected them likewise. That changed their energies by +0.01 eV at +1, 0.00 eV at 0 and −0.04 eV at −1. HSE06 wasn't run in that cell, and its energies at those charges are given the same changes.", "As the Fermi level rises through the gap, the defect's charge goes from 0 to −1. (0/−1) isn't settled, and came out 0.18 eV above the valence-band top and 1.41 eV below the conduction-band bottom. No positive state was found to be stable in the gap (though the crossing (+1/0) lies only 0.14 eV inside the valence band).", "Counting from the valence-band top, the study from r²SCAN+rVV10's energies, in HSE06's gap of 1.58 eV on r²SCAN's structure, has (0/−1) shallow, about 0.094 eV from the valence-band top by a hydrogen-like model.", "At a charge of −1, it has 3 W at 2.43 Å, where S had 3 W at 2.40 Å. At a charge of 0, with one unpaired electron, it has 3 W at 2.41 Å, where S had 3 W at 2.40 Å.", "The defect's own relaxation in HSE06 gained 0.02 eV at +1, 0.00 eV at 0 and 0.00 eV at −1. At a charge of 0 a carrier has a wide orbital, which in so small a cell gains up to 0.13 eV too much by exchange with itself, so it may be bound that much less.", "The following capture's numbers are only for information, and aren't settled, since its level isn't. At a charge of 0 the defect can capture an electron from the conduction-band bottom, which frees 1.41 eV. The atoms then move, by 0.7 amu^½ Å in mass-weighted distance, and give 0.01 eV to phonons, so the emission peaks at 1.39 eV. They relax too little within the cell for the phonons' energy to be told from noise, but by a classical estimate the band is 0.06 eV wide at half its height at 300 K. As it came, that energy is 47 meV, for a Huang–Rhys factor of 0.3, which is only for information. The two states' parabolas cross 33.0 eV up, which is the classical barrier to capture without light. Any error in HSE06's gap passes into these energies."]}, "run_times": {"this_property": ["Our DFT code, r²SCAN single point, 2 runs (6 atoms): 5 s (98 k-points) and 5 s (432 k-points) on 4 vCPUs (AMD EPYC).", "Our DFT code, r²SCAN single point with band energies, 4 runs (6 atoms): from 4 s (98 k-points, bands at 7 k-points) to 5 s (98 k-points, bands at 21 k-points) on 4 vCPUs (AMD EPYC), summing to 18 s.", "Our DFT code, HSE06 single point with band energies (6 atoms, 243 k-points, bands at 4 k-points): 33 s on 16 vCPUs (AMD EPYC).", "Our DFT code, r²SCAN DFPT Γ-point phonons, permittivity and Born charges with their ground state (6 atoms, 243 k-points, 243-point k-mesh for the density and further k-points of its own for the field's response): 18 s on 16 vCPUs (AMD EPYC).", "pydefect, finite-size charge corrections, 14 runs: 2 to 3 s each on 4 vCPUs (AMD EPYC), summing to 31 s.", "Its runs, timed or not, include those on the perfect crystal, and the semilocal search for the defect's structures."]}}